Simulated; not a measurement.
{"title": "Electromigration barriers: the Cu adatom on CuAl(001)", "crystal": {"formula": "CuAl", "structure": "space group C2/m", "space group": "C2/m (12)", "r²SCAN conventional cell's edges in Å, and its angles": [11.975, 4.066, 6.854, 90.0, 124.883, 90.0]}, "face": "An ideal cut, bare and relaxed, with no search for a reconstruction or segregation. It has Al and Cu outermost. Of this plane's 6 ideal cuts it's the lowest in r²SCAN, at the exact composition. Of the 5 densest lattice planes that were compared, this has the lowest r²SCAN surface energy, as the mean of a cut's two sides. Those cuts are all between whole layers. A face with only part of its top layer wasn't among them, and can be lower.", "method": "Plane-wave PAW DFT, in a periodic slab of 90 atoms, 8.6 Å thick, with its lowest layers held, about 15 Å of vacuum and a dipole correction, at the perfect crystal's lattice at 0 K, with no spin–orbit coupling or zero-point energy. The learned potential PET-MAD proposed the starting structures, and gives none of the values. Structures and vibrations are r²SCAN's, without spin, with 0.25 eV of Gaussian smearing and k-points about 0.18 Å⁻¹ apart. Energies are single points on an interpolated mesh that is twice as fine, extrapolated from 0.15 eV of smearing to none, each with a search for lower electronic and magnetic states at 0.27 Å⁻¹. PBEsol and RPBE take those structures, scaled to their own volumes of the crystal. The smooth cutoff's middle is 450 eV in r²SCAN and 360 eV in the others. The vibrations of form 2, form 3, the saddle of hop 3, the saddle of hop 4 and the saddle of hop 6 were run separately, in 38 minutes on an H100, and aren't among its listed runs.", "lab_check": "This method missed its lab check. The main method differed from 11 measured barriers of a metal's own adatom, on faces of Al, Cu, Ir, Rh and W, by 22% on average (9 too high), and gave no value for 1 more. Our limit for passing is 20%. Vacancies, formation energies and compounds' faces are unchecked.", "our_tests": "In r²SCAN, on pure metals, larger slabs moved 47 defects' easiest barriers on average by 5% of their mean size (0.29 eV at most, and 8 by over 10%), their formation energies by 10% (0.22 eV, and 22), and 39 activation energies by 4% (0.28 eV, and 7). Denser k-points moved barriers and activation energies by under 1% on average, and δD's prefactor by up to twofold. Compounds' faces weren't tested so. A search can miss a lower form or route. ", "about": "As this defect travels it carries 1 Cu atom with it. A migration barrier is the highest saddle of the lowest route found on which the defect advances without end, over the lowest form that has the same atoms, which needn't lie on that route. How much it carries depends on its number too, so the activation energy adds its formation energy, with atoms taken from or given to the bulk. That is an effective energy at 300 °C, with the chemical potentials that the bulk's single defects set at the exact composition. δD is its number per area in equilibrium, with its vibrations' entropy, times its diffusion coefficient and an atom's volume, on a terrace with no steps or thermal expansion. Neither δD nor the activation energy is given where it forms for under 0.15 eV in this slab, since a face with so cheap a defect wouldn't stay as it was cut. Rates are from classical harmonic transition-state theory, with the forms in equilibrium with each other, and are poor for barriers under about 0.15 eV. All methods use r²SCAN's vibrations of all the free atoms, in which any mode under 0.7 THz counts as that, but for a saddle's unstable one. Diffusion is that of a walk on the listed hops. A hop with no prefactor of its own takes that of r²SCAN's limiting one, and a form with no vibrations of its own takes the entropy of r²SCAN's lowest. The walk's count of parallel paths can be threefold off. The temperatures stand for a working chip, an accelerated test and the hottest step in making its wiring, at zero pressure. The current's force isn't calculated here. Lengths are in Å, volumes in Å³, charges in e and moments in μB. Bader charges are rough, and are left out where the program found their basins unstable.", "search": {"about": "The potential tried the extra atom's hops, alone and in exchange with a neighbour. The defect could have at most two further misplaced atoms or empty sites, within about 5 Å, and no deeper than 1.6 Å. It sought no saddle over 7 eV. r²SCAN screened the likely hops by single points, and refined the lowest routes by climbing-image elastic bands.", "on the potential": {"forms": 7, "elastic bands": 108}, "in r²SCAN": {"single points": 27, "relaxations": 5, "elastic bands": 6}}, "supercell": [[10.164, -5.9875, 0.0], [10.164, 5.9875, 0.0], [0.0, 0.0, 24.0]], "top layers of the clean face, in r²SCAN": {"Al": {"mean Bader charge": 1.38}, "Cu": {"mean Bader charge": -1.58}}, "forms, with energies over each method's lowest": [{"form": 1, "energy, eV": {"r²SCAN": 0.0, "PBEsol": 0.0, "RPBE": 0.0}, "in r²SCAN": {"parts": [{"part": "Cu adatom", "height over the top": -1.6, "straight beneath": "Cu, 2.6 down", "neighbours": {"Al": "1 at 2.39, 3 at 2.42, 1 at 2.50, 1 at 2.55", "Cu": "2 at 2.54, 1 at 2.62, 2 at 2.76"}, "Bader charge": -1.6}], "other atoms far off any site, with that distance": [["Al", 0.67]], "structure": {"elements, in order": "Al25Cu15Al25Cu26", "positions": [[12.1968, -4.0785, 6.5], [12.1968, -0.1075, 6.7161], [14.2296, -2.124, 6.9322], [12.1968, -3.5173, 9.502], [12.1968, -0.6177, 9.5529], [6.0984, 1.909, 6.5], [16.2624, -0.1075, 6.7161], [8.1312, 3.8635, 6.9322], [6.0984, 2.4702, 9.502], [16.2624, -0.6177, 9.5529], [10.164, 1.909, 6.5], [10.164, 5.88, 6.7161], [12.1968, 3.8635, 6.9322], [10.164, 2.4702, 9.502], [10.164, 5.3698, 9.5529], [14.2296, 1.909, 6.5], [4.0656, -0.1075, 6.7161], [6.0984, -2.124, 6.9322], [14.2296, 2.4702, 9.502], [4.0656, -0.6177, 9.5529], [8.1312, -4.0785, 6.5], [8.1312, -0.1075, 6.7161], [10.164, -2.124, 6.9322], [8.1312, -3.5173, 9.502], [8.1312, -0.6177, 9.5529], [4.0656, 1.7735, 8.177], [2.0328, 0.1287, 8.2455], [14.2296, -2.0675, 9.5274], [8.1312, 1.7735, 8.177], [6.0984, 0.1287, 8.2455], [8.1312, 3.92, 9.5274], [12.1968, 1.7735, 8.177], [10.164, 0.1287, 8.2455], [12.1968, 3.92, 9.5274], [16.2624, 1.7735, 8.177], [14.2296, 0.1287, 8.2455], [6.0984, -2.0675, 9.5274], [10.164, -4.214, 8.177], [18.2952, 0.1287, 8.2455], [10.164, -2.0675, 9.5274], [14.2292, -2.1146, 12.0322], [12.1828, -4.0038, 12.3867], [10.1639, 5.9602, 12.6092], [12.2043, -4.4798, 15.13], [8.1407, 3.9634, 12.1132], [6.1123, 1.984, 12.3866], [4.0655, -0.0457, 12.5977], [8.0936, 4.7339, 14.9006], [6.0911, 1.5073, 15.1296], [12.1951, 3.9697, 12.1237], [10.1527, 2.0336, 12.3695], [8.1312, -0.027, 12.6091], [12.1904, 4.7259, 14.9307], [10.2005, 1.4493, 15.0856], [6.1001, -2.0177, 12.124], [14.2295, 2.004, 12.3913], [11.9961, -0.0083, 12.6013], [6.1052, -1.2627, 14.9326], [14.2296, 1.6331, 15.2421], [10.1545, -2.0241, 12.1136], [8.1425, -3.9541, 12.3696], [16.4634, -0.0085, 12.6013], [10.2015, -1.2546, 14.9021], [8.0947, -4.5375, 15.0863], [14.2293, -1.677, 15.4518], [4.0656, 1.6871, 10.8342], [2.0268, 0.0939, 10.8868], [12.2688, -2.1247, 13.9259], [4.0656, 2.2282, 13.9421], [10.1521, -5.8842, 15.096], [8.1294, 1.7305, 10.8566], [6.1044, 0.0939, 10.8869], [16.19, -2.1246, 13.9261], [8.1304, 2.3084, 14.012], [4.0658, 0.0758, 15.0959], [12.1913, 1.7393, 10.8466], [10.1447, 0.1072, 10.8804], [10.152, 3.8647, 13.9295], [12.1944, 2.3171, 14.0235], [8.1432, 0.103, 15.0957], [16.2678, 1.7394, 10.8467], [14.2298, 0.0977, 10.8976], [4.0659, -2.1232, 13.9152], [16.2649, 2.3168, 14.0234], [12.3027, 0.0713, 15.1207], [10.1658, -4.2569, 10.8568], [18.3145, 0.1073, 10.8801], [8.1433, -2.1227, 13.9292], [10.1648, -3.6794, 14.012], [16.1564, 0.0713, 15.121], [14.2299, -0.2334, 13.4985]]}}}, {"form": 2, "energy, eV": {"r²SCAN": 0.21, "PBEsol": 0.25, "RPBE": 0.0}, "in r²SCAN": {"parts": [{"part": "Cu adatom", "height over the top": 1.01, "straight beneath": "Cu, 2.4 down", "neighbours": {"Cu": "1 at 2.41, 1 at 2.54", "Al": "1 at 2.43, 2 at 2.45"}}], "its vibrations' entropy over form 1's, in k": 0.1, "its share of these defects at 300 °C": 0.02}}, {"form": 3, "energy, eV": {"r²SCAN": 0.25, "PBEsol": 0.3, "RPBE": 0.06}, "in r²SCAN": {"parts": [{"part": "Cu adatom", "height over the top": 1.0, "straight beneath": "Cu, 2.4 down", "neighbours": {"Cu": "1 at 2.39, 1 at 2.52", "Al": "1 at 2.41, 2 at 2.51"}}], "its vibrations' entropy over form 1's, in k": 0.2, "its share of these defects at 300 °C": 0.01}}, {"form": 4, "energy, eV": {"r²SCAN": 0.34, "PBEsol": 0.36, "RPBE": 0.24}, "in r²SCAN": {"parts": [{"part": "Cu on Al's site", "site's depth under the top": 0.2}, {"part": "Al adatom", "height over the top": 1.02, "straight beneath": "no atom", "neighbours": {"Cu": "1 at 2.46, 1 at 2.51, 1 at 2.52, 1 at 2.94", "Al": "1 at 2.59, 1 at 2.98"}}], "the parts' distances from each other, from an antisite's lattice site": [2.02], "other atoms far off any site, with that distance": [["Cu", 0.63]]}}, {"form": 5, "energy, eV": {"r²SCAN": 0.77, "RPBE": 0.5}, "in r²SCAN": {"parts": [{"part": "Cu adatom", "height over the top": 1.64, "straight beneath": "Cu, 5.8 down", "neighbours": {"Al": "1 at 2.32, 1 at 2.35", "Cu": "2 at 2.51"}}]}}], "hops, with energies likewise": [{"hop": 1, "from form": 4, "to form": 1, "moves": ["Al goes 1.62 Å, from off the sites to Al's site", "Cu goes 1.14 Å, from Al's site to off the sites"], "saddle, eV": {"r²SCAN": 0.36, "PBEsol": 0.36, "RPBE": 0.28}}, {"hop": 2, "from form": 3, "to form": 2, "moves": ["Cu goes 2.42 Å"], "saddle, eV": {"r²SCAN": 0.73, "PBEsol": 0.78, "RPBE": 0.45}, "r²SCAN Vineyard prefactor from form 1, THz": 2.5}, {"hop": 3, "from form": 1, "to form": 5, "moves": ["Cu goes 3.25 Å", "Al swings aside and back"], "saddle, eV": {"r²SCAN": 1.0, "PBEsol": 1.09, "RPBE": 0.68}, "r²SCAN Vineyard prefactor from form 1, THz": 11.0}, {"hop": 4, "from form": 5, "to form": 2, "moves": ["Cu goes 3.19 Å"], "saddle, eV": {"r²SCAN": 1.1, "PBEsol": 1.16, "RPBE": 0.74}, "r²SCAN Vineyard prefactor from form 1, THz": 1.9}, {"hop": 5, "from form": 3, "to form": 5, "moves": ["Cu goes 3.14 Å"], "saddle, eV": {"r²SCAN": 1.2, "PBEsol": 1.25, "RPBE": 0.84}, "r²SCAN Vineyard prefactor from form 1, THz": 2.9}, {"hop": 6, "from form": 3, "to form": 4, "moves": ["Cu goes 2.96 Å, from off the sites to Al's site", "Al goes 1.95 Å, from Al's site to off the sites"], "saddle, eV": {"r²SCAN": 1.28, "PBEsol": 1.3, "RPBE": 0.97}, "r²SCAN Vineyard prefactor from form 1, THz": 60.0}], "directions": {"along [0-10]": {"the hops in one period of r²SCAN's route, each in some orientation and sense": [2, 2], "limiting hop": {"r²SCAN": 2, "PBEsol": 2, "RPBE": 2}, "migration barrier, eV": {"r²SCAN": 0.73, "PBEsol": 0.78, "RPBE": 0.45, "spread": "0.33 eV, or 50% of their mean size"}, "form 1 isn't on this route, whose barrier from its own lowest form is, in eV": {"r²SCAN": 0.52, "PBEsol": 0.54, "RPBE": 0.45}, "activation energy, with its formation, eV": {"r²SCAN": 1.67, "PBEsol": 1.66, "RPBE": 1.28, "spread": "0.39 eV, or 25% of their mean size"}, "rates": {"r²SCAN unstable mode, i THz": 2.1, "r²SCAN Vineyard prefactor from form 1, in the fixed cell, THz": 2.5, "log10 of the passages over one such saddle each way, per second, over the number of defects in the lowest form": {"100 °C": {"r²SCAN": 2.5, "PBEsol": 1.8, "RPBE": 6.3, "spread": 4.5}, "300 °C": {"r²SCAN": 6.0, "PBEsol": 5.5, "RPBE": 8.4, "spread": 2.9}, "400 °C": {"r²SCAN": 6.9, "PBEsol": 6.5, "RPBE": 9.0, "spread": 2.5}}}, "log10 of the defect's own diffusion coefficient at 300 °C, in cm²/s": {"r²SCAN": -9.1, "PBEsol": -9.6, "RPBE": -7.1}, "log10 of δD, in cm³/s": {"100 °C": {"r²SCAN": -32.5, "PBEsol": -32.4, "RPBE": -27.3, "spread": 5.2}, "300 °C": {"r²SCAN": -24.7, "PBEsol": -24.6, "RPBE": -21.3, "spread": 3.4}, "400 °C": {"r²SCAN": -22.5, "PBEsol": -22.4, "RPBE": -19.6, "spread": 2.9}}, "limiting saddle, in r²SCAN": {"moving atoms": [{"element": "Cu", "off the straight line": 0.16, "neighbours": {"Al": "1 at 2.35, 1 at 2.40", "Cu": "1 at 2.49, 1 at 2.53"}, "Bader charge": -0.59}], "structure": {"elements, in order": "Al25Cu15Al25Cu26", "positions": [[12.1968, -4.0785, 6.5], [12.1968, -0.1075, 6.7161], [14.2296, -2.124, 6.9322], [12.1968, -3.5173, 9.502], [12.1968, -0.6177, 9.5529], [6.0984, 1.909, 6.5], [16.2624, -0.1075, 6.7161], [8.1312, 3.8635, 6.9322], [6.0984, 2.4702, 9.502], [16.2624, -0.6177, 9.5529], [10.164, 1.909, 6.5], [10.164, 5.88, 6.7161], [12.1968, 3.8635, 6.9322], [10.164, 2.4702, 9.502], [10.164, 5.3698, 9.5529], [14.2296, 1.909, 6.5], [4.0656, -0.1075, 6.7161], [6.0984, -2.124, 6.9322], [14.2296, 2.4702, 9.502], [4.0656, -0.6177, 9.5529], [8.1312, -4.0785, 6.5], [8.1312, -0.1075, 6.7161], [10.164, -2.124, 6.9322], [8.1312, -3.5173, 9.502], [8.1312, -0.6177, 9.5529], [4.0656, 1.7735, 8.177], [2.0328, 0.1287, 8.2455], [14.2296, -2.0675, 9.5274], [8.1312, 1.7735, 8.177], [6.0984, 0.1287, 8.2455], [8.1312, 3.92, 9.5274], [12.1968, 1.7735, 8.177], [10.164, 0.1287, 8.2455], [12.1968, 3.92, 9.5274], [16.2624, 1.7735, 8.177], [14.2296, 0.1287, 8.2455], [6.0984, -2.0675, 9.5274], [10.164, -4.214, 8.177], [18.2952, 0.1287, 8.2455], [10.164, -2.0675, 9.5274], [14.2226, -2.0216, 12.0741], [12.1956, -4.0134, 12.397], [10.1463, 5.9394, 12.5744], [14.2768, -1.0655, 14.6963], [12.1182, -4.5884, 15.1351], [8.1264, 3.9753, 12.1006], [6.1044, 1.9885, 12.3697], [4.0614, -0.0307, 12.6053], [8.1149, 4.7092, 14.9185], [6.099, 1.5071, 15.1187], [12.1966, 3.9789, 12.1094], [10.1609, 1.9987, 12.3652], [8.1355, -0.0284, 12.5949], [12.1845, 4.6915, 14.9148], [10.1577, 1.4916, 15.1016], [6.1022, -1.9994, 12.1058], [14.2339, 1.997, 12.3763], [12.2069, -0.0192, 12.6202], [6.0997, -1.2551, 14.9175], [14.2384, 1.5751, 15.1353], [10.1682, -1.9989, 12.1124], [8.1255, -3.9823, 12.3663], [16.262, -0.026, 12.5911], [10.1543, -1.2656, 14.9318], [8.149, -4.4757, 15.1012], [4.0626, 1.7231, 10.8543], [2.0312, 0.1027, 10.8835], [12.1816, -2.1222, 13.9046], [4.0748, 2.2785, 13.9361], [10.1238, -5.9278, 15.0579], [8.1314, 1.7282, 10.8484], [6.0981, 0.104, 10.8779], [16.2752, -2.131, 13.8856], [8.1272, 2.2951, 13.9714], [4.0601, 0.0989, 15.1005], [12.2, 1.7328, 10.863], [10.1689, 0.1049, 10.8822], [10.1521, 3.8444, 13.8999], [12.1903, 2.2962, 13.9774], [8.1258, 0.1032, 15.0877], [16.2615, 1.734, 10.854], [14.2287, 0.1105, 10.8758], [4.0657, -2.129, 13.9096], [16.2734, 2.3259, 13.9668], [12.1944, 0.106, 15.1359], [10.167, -4.248, 10.8642], [18.2935, 0.1067, 10.8748], [8.1356, -2.1238, 13.9085], [10.1552, -3.7034, 13.9375], [16.3025, 0.1528, 15.0771], [3.1578, 3.1989, 16.0611]]}}}, "across [0-10]": {"the hops in one period of r²SCAN's route, each in some orientation and sense": [5, 4, 2], "limiting hop": {"r²SCAN": 5, "PBEsol": 5, "RPBE": 5}, "migration barrier, eV": {"r²SCAN": 1.2, "PBEsol": 1.25, "RPBE": 0.84, "spread": "0.41 eV, or 38% of their mean size"}, "form 1 isn't on this route, whose barrier from its own lowest form is, in eV": {"r²SCAN": 1.0, "PBEsol": 1.01, "RPBE": 0.84}, "activation energy, with its formation, eV": {"r²SCAN": 2.14, "PBEsol": 2.13, "RPBE": 1.67, "spread": "0.47 eV, or 24% of their mean size"}, "rates": {"r²SCAN unstable mode, i THz": 1.5, "r²SCAN Vineyard prefactor from form 1, in the fixed cell, THz": 2.9, "log10 of the passages over one such saddle each way, per second, over the number of defects in the lowest form": {"100 °C": {"r²SCAN": -3.8, "PBEsol": -4.4, "RPBE": 1.1, "spread": 5.5}, "300 °C": {"r²SCAN": 1.9, "PBEsol": 1.5, "RPBE": 5.1, "spread": 3.6}, "400 °C": {"r²SCAN": 3.5, "PBEsol": 3.1, "RPBE": 6.2, "spread": 3.1}}}, "log10 of the defect's own diffusion coefficient at 300 °C, in cm²/s": {"r²SCAN": -11.9, "PBEsol": -12.3, "RPBE": -9.3}, "log10 of δD, in cm³/s": {"100 °C": {"r²SCAN": -37.5, "PBEsol": -37.2, "RPBE": -31.4, "spread": 6.1}, "300 °C": {"r²SCAN": -27.4, "PBEsol": -27.3, "RPBE": -23.5, "spread": 3.9}, "400 °C": {"r²SCAN": -24.6, "PBEsol": -24.6, "RPBE": -21.3, "spread": 3.3}}, "limiting saddle, in r²SCAN": {"moving atoms": [{"element": "Cu", "off the straight line": 0.69, "neighbours": {"Cu": "1 at 2.29", "Al": "1 at 2.38, 1 at 3.27"}, "Bader charge": -0.39}], "structure": {"elements, in order": "Al25Cu15Al25Cu26", "positions": [[12.1968, -4.0785, 6.5], [12.1968, -0.1075, 6.7161], [14.2296, -2.124, 6.9322], [12.1968, -3.5173, 9.502], [12.1968, -0.6177, 9.5529], [6.0984, 1.909, 6.5], [16.2624, -0.1075, 6.7161], [8.1312, 3.8635, 6.9322], [6.0984, 2.4702, 9.502], [16.2624, -0.6177, 9.5529], [10.164, 1.909, 6.5], [10.164, 5.88, 6.7161], [12.1968, 3.8635, 6.9322], [10.164, 2.4702, 9.502], [10.164, 5.3698, 9.5529], [14.2296, 1.909, 6.5], [4.0656, -0.1075, 6.7161], [6.0984, -2.124, 6.9322], [14.2296, 2.4702, 9.502], [4.0656, -0.6177, 9.5529], [8.1312, -4.0785, 6.5], [8.1312, -0.1075, 6.7161], [10.164, -2.124, 6.9322], [8.1312, -3.5173, 9.502], [8.1312, -0.6177, 9.5529], [4.0656, 1.7735, 8.177], [2.0328, 0.1287, 8.2455], [14.2296, -2.0675, 9.5274], [8.1312, 1.7735, 8.177], [6.0984, 0.1287, 8.2455], [8.1312, 3.92, 9.5274], [12.1968, 1.7735, 8.177], [10.164, 0.1287, 8.2455], [12.1968, 3.92, 9.5274], [16.2624, 1.7735, 8.177], [14.2296, 0.1287, 8.2455], [6.0984, -2.0675, 9.5274], [10.164, -4.214, 8.177], [18.2952, 0.1287, 8.2455], [10.164, -2.0675, 9.5274], [14.2291, -2.0159, 12.1095], [12.2034, -4.0002, 12.3643], [10.1598, 5.9463, 12.5902], [14.2307, -1.2928, 14.9394], [12.1979, -4.4995, 15.1046], [8.1191, 3.9753, 12.1107], [6.0993, 1.9986, 12.3681], [4.0717, -0.033, 12.5965], [8.1338, 4.712, 14.9141], [6.1073, 1.4725, 15.09], [12.1999, 3.9843, 12.1092], [10.1449, 2.0197, 12.3445], [8.1205, -0.0303, 12.5862], [12.1993, 4.7123, 14.9141], [10.1689, 1.44, 15.0786], [6.1031, -2.011, 12.1072], [14.2432, 2.0061, 12.3585], [12.1908, -0.0344, 12.5999], [6.107, -1.2717, 14.9024], [14.2441, 1.4885, 15.0953], [10.1693, -2.0004, 12.1371], [8.1332, -3.9888, 12.3675], [16.2613, -0.0341, 12.5946], [10.1564, -1.3866, 15.0914], [8.1358, -4.5066, 15.0947], [4.0687, 1.726, 10.8457], [2.0334, 0.1008, 10.8776], [12.1954, -2.1341, 13.8547], [4.0641, 2.2977, 13.991], [10.1681, -5.9033, 15.0791], [8.1227, 1.7328, 10.8369], [6.0989, 0.102, 10.8826], [16.2646, -2.1379, 13.9073], [8.1373, 2.2929, 13.9843], [4.0669, 0.0878, 15.081], [12.198, 1.7333, 10.8675], [10.1647, 0.0984, 10.8995], [10.1679, 3.8438, 13.9106], [12.1961, 2.2878, 13.9503], [8.1448, 0.0793, 15.0647], [16.2659, 1.7303, 10.8497], [14.2281, 0.0998, 10.8875], [4.0684, -2.1408, 13.9119], [16.2714, 2.2937, 13.9736], [12.2309, 0.0988, 15.0763], [10.1644, -4.2549, 10.8555], [18.294, 0.1015, 10.8813], [8.1469, -2.137, 13.9092], [10.1723, -3.7114, 13.9587], [16.2623, 0.0882, 15.0797], [1.3012, 5.1331, 17.0122]]}}}}, "for reference, copper's adatom on (111), calculated alike": {"migration barrier, eV": {"r²SCAN": 0.05, "PBEsol": 0.05, "RPBE": 0.05}, "activation energy, with its formation, eV": {"PBEsol": 0.99, "RPBE": 0.75}}, "doubts": ["Some of these results are doubtful; see the notes after them."], "notes_on_the_results": {"doubts": ["On the potential it also had a lower form that was too wide, deep or tangled to be followed."]}, "run_times": ["r²SCAN relaxation of the crystal, and its stresses in each functional, in the DFT code (10 atoms): 344 s on 16 vCPUs (AMD EPYC).", "r²SCAN relaxation of the clean face in the DFT code (18 atoms): 17 s on 16 vCPUs (AMD EPYC).", "r²SCAN relaxation (90 atoms): 50 s on 16 vCPUs (AMD EPYC).", "r²SCAN single point, with a search for lower electronic states, in the DFT code (90 atoms): 356 s on 16 vCPUs (AMD EPYC).", "PBEsol single point, with a search for lower electronic states, in the DFT code (90 atoms): 162 s on 16 vCPUs (AMD EPYC).", "RPBE single point, with a search for lower electronic states, in the DFT code (90 atoms): 139 s on 16 vCPUs (AMD EPYC).", "r²SCAN vibrations in the DFT code, 4 runs (90 to 91 atoms): 70 to 495 s each on one H200.", "search for forms and paths on a learned potential (91 atoms): 1,249 s on 16 vCPUs (AMD EPYC).", "r²SCAN single points on proposed structures in the DFT code, 5 runs (91 atoms): 145 to 346 s each on 16 vCPUs (AMD EPYC, Intel Xeon).", "r²SCAN relaxation, 5 runs (91 atoms): 12 to 17 s each on one H200.", "r²SCAN climbing-image elastic band in the DFT code, 5 runs (91 atoms): 32 to 40 s each on one H200.", "r²SCAN climbing-image elastic band in the DFT code (91 atoms): 34 s on one H100.", "r²SCAN single point, with a search for lower electronic states, in the DFT code, 10 runs (91 atoms): 22 to 45 s each on one H200.", "PBEsol single point, with a search for lower electronic states, in the DFT code, 11 runs (91 atoms): 13 to 21 s each on one H200.", "RPBE single point, with a search for lower electronic states, in the DFT code, 10 runs (91 atoms): 13 to 24 s each on one H200.", "r²SCAN single point, with a search for lower electronic states, in the DFT code (91 atoms): 29 s on one H100.", "RPBE single point, with a search for lower electronic states, in the DFT code (91 atoms): 18 s on one H100."]}